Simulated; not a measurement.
{"formula": "Y4Pt3Zn", "space_group": "Pmm2", "property": "plasma frequency and Fermi velocity", "method": {"name": "r²SCAN", "program": "The DFT code and BoltzTraP2 26.3.1", "known_error": "In our tests on 28 metals, its plasma frequencies missed the measured ones by 13% in the median and were mostly too high, most of all in the magnets Fe and FeSn, at 1.7 and 2.6 times the measured."}, "notes": ["BoltzTraP2 interpolated the bands from 210 irreducible k-points. The sums over the Fermi surface are at 300 K, without spin–orbit coupling. The plasma frequency is Drude's, unscreened. All electrons are taken to have one mean free path λ, which isn't calculated. Correlations that make electrons heavier are left out."], "structure": {"cell": {"a": 3.796, "b": 4.451, "c": 10.613}, "sites": [["Y", "1a", 0, 0, 0], ["Y", "1b", 0, 0.5, 0.2865], ["Y", "1c", 0.5, 0, 0.5027], ["Y", "1d", 0.5, 0.5, 0.7721], ["Pt", "1a", 0, 0, 0.7283], ["Pt", "1b", 0, 0.5, 0.5532], ["Pt", "1c", 0.5, 0, 0.2147], ["Zn", "1d", 0.5, 0.5, 0.0662]], "relaxed_in": "r²SCAN", "starting_structure": "a calculated one from the Alexandria database"}, "values": {"plasma_frequency_eV": 3.59, "rms_fermi_velocity_1e5_m_per_s": 4.48, "resistivity_times_mean_free_path_1e-16_ohm_m2": 18.6, "lowest_plasma_frequency_eV": 2.38, "highest_plasma_frequency_eV": 4.11, "resistivity_times_mean_free_path_along_best_axis_1e-16_ohm_m2": 13.7, "resistivity_times_mean_free_path_along_worst_axis_1e-16_ohm_m2": 44.6}, "ground_state": {"method": "r²SCAN", "program": "dft", "energy_above_hull_meV_per_atom": 0, "magnetic_order": "none"}, "notes_on_the_results": {"notes": ["The plasma frequency is 4.11 eV along b, 4.02 along a and 2.38 along c, with a root mean square of 3.59. On their own k-mesh, these sums have 0.55 states per eV and atom at the Fermi level.", "The resistivity times λ is 13.7 × 10⁻¹⁶ Ω m² along a, 15.1 along b and 44.6 along c, with a harmonic mean of 18.6."]}, "run_times": {"this_property": ["r²SCAN single point with band energies (8 atoms, 252 k-points, bands at 90 k-points): 30 s on 4 vCPUs (AMD EPYC).", "r²SCAN single point with band energies, 2 runs (8 atoms, 252 k-points): 13 s (bands at 210 k-points) and 16 s (bands at 320 k-points) on 16 vCPUs (AMD EPYC).", "BoltzTraP2, band interpolation and Boltzmann transport, 2 runs (8 atoms, 7 bands): 3 s (210 irreducible k-points) and 4 s (90 irreducible k-points) on 4 vCPUs (AMD EPYC).", "Together these used 10 vCPU-minutes."]}}